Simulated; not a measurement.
{"formula": "Tb6FeSb2", "space_group": "P-62m", "property": "Bader charges", "method": {"name": "r²SCAN+rVV10, with Bader's analysis of the density", "program": "our DFT code", "known_error": "In our tests on ten compounds of lanthanides with 4f in the core, our DFT code's charge on the lanthanide was 0.03 to 0.08 e higher than VASP's, and no other element's differed by more."}, "notes": ["Sites are numbered by element in the order of the structure's list, and are given only where an element's atoms differ by 0.05 e or more.", "A Bader charge is not an oxidation state: in a salt it's usually smaller, and in an alloy it also counts how the atoms share the space.", "Our own script averages the atoms' charges, and gives any maximum of the density on a bond between two like atoms of a non-metal or metalloid to those atoms.", "Electrons between the atoms, as in an electride, count as an atom's unless the density has a maximum there.", "The values leave out spin–orbit coupling.", "The remaining notes are on the crystal's structure and ground state.", "Tb is calculated as trivalent, with its 4f electrons held in the core, so their moment and levels are left out. Its PAW file is pslibrary's, regenerated with an added f projector that was set by agreement with VASP.", "r²SCAN puts the magnetic metals Cr, Fe and Co too low in energy beside many of their compounds, so one that has been made can seem unstable, most of all where that element is among its competing phases.", "The ground state's values with spin–orbit coupling are our DFT code's without it, plus the changes that VASP finds in r²SCAN, since our DFT code can't add it with our PAW files that hold 4f electrons in the core.", "r²SCAN+rVV10 can give a metal moments that are too large, or that the real one lacks, and can choose the wrong order."], "caution": "The crystal's structure or ground state is in some doubt; see the notes after the results.", "structure": {"cell": {"a": 8.222, "c": 4.146}, "sites": [["Tb", "3f", 0.405, 0, 0], ["Tb", "3g", 0.7622, 0, 0.5], ["Fe", "1a", 0, 0, 0], ["Sb", "2d", "1/3", "2/3", 0.5]], "relaxed_in": "r²SCAN+rVV10", "starting_structure": "a calculated one from the Materials Project"}, "values": {"mean_charges_e": {"Tb": 1.05, "Fe": -2.34, "Sb": -1.98}, "charges_of_unlike_sites_e": {"Tb1": 1.18, "Tb2": 0.92}, "mean_basin_volumes_Å3": {"Tb": 22.1, "Fe": 31.5, "Sb": 39.2}}, "ground_state": {"method": "r²SCAN+rVV10", "program": "our DFT code", "energy_above_hull_meV_per_atom": 28, "magnetic_order_without_4f_moments": "ferrimagnetic", "kind_of_order_is_decided_in_this_method": false}, "notes_on_the_results": {"notes": ["The remaining notes are on the crystal's structure and ground state.", "The magnetic order is undecided, since the lowest states are too close to rank with confidence.", "Its lanthanide's own metal may have a lower magnetic order or stacking than we have counted, which could raise the energy above the hull slightly."]}, "run_times": {"this_property": ["Our DFT code, r²SCAN+rVV10 single point with Bader charges (9 atoms, 576 k-points, spin-polarised): 59 s on 16 vCPUs (AMD EPYC)."]}}